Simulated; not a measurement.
{"formula": "CsTl2AgBr4", "space_group": "Cmcm", "property": "Bader charges", "method": {"name": "r²SCAN+rVV10, with Bader's analysis of the density", "program": "our DFT code", "known_error": "In our tests on over 100 crystals, our DFT code's and VASP's mean charges of an element differed by 0.01 e in the median, and by about 0.3 e at most, in perchlorates, where our DFT code's match a calculation with all the electrons."}, "notes": ["Sites are numbered by element in the order of the structure's list, and are given only where an element's atoms differ by 0.05 e or more.", "A Bader charge is not an oxidation state: in a salt it's usually smaller, and in an alloy it also counts how the atoms share the space.", "Our own script averages the atoms' charges, and gives any maximum of the density on a bond between two like atoms of a non-metal or metalloid to those atoms.", "The values leave out spin–orbit coupling.", "The remaining notes are on the crystal's structure and ground state.", "r²SCAN+rVV10 puts Cu's and Ag's filled d levels too high, so such a compound's gap is typically 1 to 2 eV too narrow, and can close.", "With spin–orbit coupling a gap in r²SCAN+rVV10 is usually too narrow, so it needn't be nearer the real one than the gap without."], "structure": {"cell": {"a": 4.581, "b": 15.794, "c": 16.082}, "sites": [["Cs", "4c", 0, 0.1078, 0.25], ["Tl", "8f", 0, 0.3676, 0.0523], ["Ag", "4c", 0, 0.8395, 0.25], ["Br", "4a", 0, 0, 0], ["Br", "4c", 0, 0.4321, 0.25], ["Br", "8f", 0, 0.2719, 0.6232]], "relaxed_in": "r²SCAN+rVV10", "starting_structure": "a calculated one from the Alexandria database"}, "values": {"mean_charges_e": {"Cs": 0.85, "Tl": 0.67, "Ag": 0.45, "Br": -0.66}, "charges_of_unlike_sites_e": {"Br1": -0.69, "Br2": -0.62, "Br3": -0.66}, "mean_basin_volumes_Å3": {"Cs": 40.2, "Tl": 32.2, "Ag": 23.8, "Br": 40.1}}, "ground_state": {"method": "r²SCAN+rVV10", "program": "our DFT code", "energy_above_hull_meV_per_atom": 41, "magnetic_order": "none"}, "run_times": {"this_property": ["Our DFT code, r²SCAN+rVV10 single point with Bader charges (16 atoms, 80 k-points): 18 s on 16 vCPUs (Intel Xeon)."]}}